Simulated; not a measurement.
{"formula": "BaZn2(AsO4)2", "space_group": "R-3", "property": "electric field gradients and quadrupole couplings", "method": {"name": "r²SCAN", "program": "dft", "known_error": "In our tests on 74 crystals, 83 quadrupole couplings of various elements lay typically 10% from the measured ones, and within 25% four times in five, though small ones can be far off."}, "notes": ["The gradients are for atoms at rest. Vzz is the tensor's principal value of largest size. A coupling is the size of eQVzz/h, for the isotope's tabulated quadrupole moment Q (Stone, IAEA, INDC(NDS)-0833, 2021). A site's number counts its element's sites in the structure's order.", "The remaining notes are on the crystal's structure and ground state.", "The gap in r²SCAN is typically 20 to 30% too narrow, by our tests."], "values": {"sites": {"Ba": {"Vzz_1e21_V_per_m2": 9.79, "asymmetry": 0.0, "isotope": "137Ba", "quadrupole_coupling_size_MHz": 55.9, "highest_NQR_line_MHz": 27.9}, "Zn": {"Vzz_1e21_V_per_m2": -0.9, "asymmetry": 0.0, "isotope": "67Zn", "quadrupole_coupling_size_MHz": 2.66, "highest_NQR_line_MHz": 0.798}, "As": {"Vzz_1e21_V_per_m2": -6.77, "asymmetry": 0.0, "Vzz_axis": "along c (towards a neighbouring O)", "isotope": "75As", "quadrupole_coupling_size_MHz": 50.9, "highest_NQR_line_MHz": 25.5}, "O1": {"Vzz_1e21_V_per_m2": 13.0, "asymmetry": 0.0, "isotope": "17O", "quadrupole_coupling_size_MHz": 8.03, "highest_NQR_line_MHz": 2.41}, "O2": {"Vzz_1e21_V_per_m2": 12.8, "asymmetry": 0.22, "isotope": "17O", "quadrupole_coupling_size_MHz": 7.93, "highest_NQR_line_MHz": 2.36}}}, "structure": {"cell": {"a": 5.017, "c": 23.464}, "sites": [["Ba", "3a", 0, 0, 0], ["Zn", "6c", 0, 0, 0.1715], ["As", "6c", 0, 0, 0.4252], ["O", "6c", 0, 0, 0.3544], ["O", "18f", -0.0034, 0.3466, 0.7815]], "relaxed_in": "r²SCAN", "starting_structure": "a calculated one from the Open Quantum Materials Database"}, "ground_state": {"method": "r²SCAN", "program": "dft", "energy_above_hull_meV_per_atom": 13, "magnetic_order": "none"}, "notes_on_the_results": {"notes": ["By Löwdin's projections, As's p orbital along the axis of Vzz holds 0.69 electrons, and the two across it 0.67 each on average. These counts move charge from anions to cations, so they compare only between sites with like neighbours, and to about 0.03 electron. In our tests an imbalance of under 0.2 electron followed the gradient poorly.", "The remaining notes are on the crystal's structure and ground state.", "The crystal lies 13 meV per atom above another structure of this formula, a measured one (COD 9004481) in space group P2_1/c."]}, "run_times": {"this_property": ["r²SCAN single point with electric field gradients (13 atoms, 256 k-points): 14 s on 4 vCPUs (AMD EPYC).", "r²SCAN single point (13 atoms, 256 k-points): 15 s on 4 vCPUs (AMD EPYC).", "Together these used 1.9 vCPU-minutes."]}}